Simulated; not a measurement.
{"formula": "C8H4KNO2", "space_group": "P2_1/c", "property": "relaxed structure and formation energy", "method": {"name": "r²SCAN+rVV10", "program": "dft", "known_error": "On molecular and organic crystals with hydrogen in our tests, none with a Hubbard U, it put 14 formation energies 0.1 eV per atom below their measured enthalpies, and made volumes 5% too small, on average. Its competing phases and elements may have used any of our builds. Put on one zero, their energies agreed within 0.13 meV per atom in nine of ten, but about one magnetic run in fifty ended in another state."}, "notes": ["The hull is built from a list of measured and predicted phases of these elements, in the same method. Most of those were relaxed by a learned potential and then loosely by DFT, which in a few left the potential's cell as it was.", "The formation energy leaves out zero-point energy, which matters with so much hydrogen.", "An organic compound can lie far above the hull and still keep, since its bonds change only over high barriers.", "The groups are judged by their atoms' distances, and leave out bonds to metals.", "A label such as C1 counts that element's sites, in the structure's order.", "The formation energy is relative to bcc K, graphite, O₂ molecules, N₂ molecules and H₂ molecules.", "Our list of phases has no other structure of this formula, so none was compared.", "The gap in r²SCAN+rVV10 is typically 20 to 30% too narrow, by our tests."], "structure": {"cell": {"a": 3.732, "b": 26.897, "c": 7.407, "beta": 106.25}, "sites": [["K", "4e", 0.2475, 0.03, 0.2421], ["C", "4e", 0.0819, 0.0723, 0.6488], ["C", "4e", 0.1265, 0.1555, 0.4707], ["C", "4e", 0.2139, 0.1235, 0.6224], ["C", "4e", 0.2923, 0.2026, 0.4987], ["C", "4e", 0.3759, 0.6831, 0.6771], ["C", "4e", 0.4582, 0.1368, 0.7942], ["C", "4e", 0.4786, 0.0927, 0.9203], ["C", "4e", 0.465, 0.7162, 0.8287], ["O", "4e", 0.1516, 0.5487, 0.9725], ["O", "4e", 0.3297, 0.5906, 0.4141], ["N", "4e", 0.2514, 0.0555, 0.8266], ["H", "4e", 0.0635, 0.6447, 0.1632], ["H", "4e", 0.2334, 0.2293, 0.3846], ["H", "4e", 0.1826, 0.6932, 0.5432], ["H", "4e", 0.3429, 0.753, 0.8127]], "relaxed_in": "r²SCAN+rVV10", "before_relaxation": {"source": "a measured one from the Crystallography Open Database", "space_group": "P2_1/c", "cell": {"a": 3.841, "b": 27.234, "c": 7.557, "beta": 107.71}, "sites": [["K", "4e", 0.2495, 0.03, 0.2424], ["C", "4e", 0.0734, 0.0721, 0.6525], ["C", "4e", 0.1151, 0.1545, 0.4801], ["C", "4e", 0.2014, 0.1229, 0.6285], ["C", "4e", 0.2797, 0.2006, 0.5095], ["C", "4e", 0.3915, 0.681, 0.6718], ["C", "4e", 0.444, 0.1355, 0.7985], ["C", "4e", 0.4684, 0.0916, 0.9212], ["C", "4e", 0.4803, 0.7135, 0.8207], ["O", "4e", 0.1568, 0.549, 0.9691], ["O", "4e", 0.3388, 0.5892, 0.4152], ["N", "4e", 0.2429, 0.0551, 0.8278], ["H", "4e", 0.0456, 0.6456, 0.1346], ["H", "4e", 0.2266, 0.2232, 0.4126], ["H", "4e", 0.2286, 0.6896, 0.5573], ["H", "4e", 0.3754, 0.7446, 0.8055]]}}, "values": {"formation_energy_eV_per_atom": -0.375, "energy_above_hull_meV_per_atom": 187, "cohesive_energy_eV_per_atom": 5.53, "band_gap_eV": 3.01, "gap_is_direct": true, "least_direct_gap_eV": 3.01, "density_g_per_cm3": 1.72, "volume_Å3_per_atom": 11.15, "magnetic_order": "none", "covalent_groups_of_non_metals_per_formula_unit": {"C8H4NO2": 1}, "dimensions_of_bonding": 2, "is_polar": false, "nearest_neighbours_Å": {"C–H": 1.08, "C–O": 1.24, "C–N": 1.37, "C–C": 1.38, "K–O": 2.66}, "neighbours": {"K": "5 O at 2.66 to 2.95 Å and 3 N (1 at 2.91, 1 at 3.09 and 1 at 3.16 Å)", "C1 and C7": "1 O at 1.24 Å, 1 N at 1.37 Å and 1 C at 1.50 Å", "C2, C4, C5 and C8": "1 H at 1.08 to 1.09 Å and 2 C at 1.38 to 1.40 Å (C–C–C 117 to 121°)", "C3 and C6": "3 C at 1.38 to 1.50 Å", "O1": "1 C at 1.24 Å and 3 K (1 at 2.66, 1 at 2.80 and 1 at 2.95 Å)", "O2": "1 C at 1.24 Å and 2 K at 2.69 and 2.74 Å", "N": "2 C at 1.37 Å (107° apart) and 3 K (1 at 2.91, 1 at 3.09 and 1 at 3.16 Å)", "H1, H2, H3 and H4": "1 C at 1.08 to 1.09 Å"}, "shortest_distances_of_other_pairs_Å": {"K–C": 3.21, "K–K": 3.73}, "lowest_mixture_of_other_formulas": [{"formula": "C", "share_of_atoms": 0.469}, {"formula": "NH3", "space_group": "P2_13", "share_of_atoms": 0.25, "formation_energy_eV_per_atom": -0.365, "structure_is_from": "the Materials Project"}, {"formula": "K4(CO3)2·3H2O", "space_group": "C2/c", "share_of_atoms": 0.219, "formation_energy_eV_per_atom": -1.595, "structure_is_from": "the Materials Project"}, {"formula": "K2CO3", "space_group": "P2_1/c", "share_of_atoms": 0.062, "formation_energy_eV_per_atom": -1.955, "structure_is_from": "the Materials Project"}], "energy_above_that_mixture_meV_per_atom": 187}, "measured": ["Measured at an unlisted temperature: a = 3.841 Å, b = 27.234 Å, c = 7.557 Å and β = 107.71° (Nagel et al., Acta Crystallographica C, 1996; COD 2004968). The relaxed volume is 5.2% smaller. In the measured cell, the relaxed fractional coordinates put every atom but H within 0.13 Å of its measured place, and every H within 0.28 Å. A measured place of H is often rough, above all where it was found with X-rays, which hardly see H and put it too near the atom that it is bonded to."], "notes_on_the_results": {"notes": ["DFT reaches this structure both by itself and after a learned potential has taken the relaxation's first steps. No distortion of lower symmetry was looked for, except any that an order of spins or orbitals brings, so the crystal may be unstable against one.", "Its volume ends 5% smaller than in the measured structure from which it began. The calculation leaves out thermal and zero-point expansion.", "The strongest bonds, judged by their lengths, form layers, and the shortest contact between those is H–H at 2.29 Å. Between atoms other than H it is C–C at 3.57 Å.", "No moments survive from a start with parallel spins.", "The band gap is direct, at Γ."]}, "run_times": {"relaxation_and_ground_state": ["The learned potential PET-MAD, first guess at the structure, which DFT may not use (64 atoms): 24 s on 4 vCPUs (Intel Xeon).", "r²SCAN+rVV10 single point, 2 runs (64 atoms, 18 k-points, spin-polarised): 19 to 21 s each on 16 vCPUs (AMD EPYC).", "r²SCAN+rVV10 relaxation, 4 runs (64 atoms): from 20 s (15 k-points, 6 steps) to 43 s (18 k-points, 13 steps) on 16 vCPUs (AMD EPYC), summing to 2.0 min.", "r²SCAN+rVV10 single point with band energies, 2 runs (64 atoms, 18 k-points): 12 s (bands at 10 k-points) and 27 s (bands at 71 k-points) on 16 vCPUs (AMD EPYC).", "Together these used 55 vCPU-minutes."]}}